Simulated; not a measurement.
{"formula": "K3Tm2SbTe6", "space_group": "C2/m", "property": "band gap", "method": {"name": "HSE06, without phonons or spin–orbit coupling, but for the values that name the coupling", "program": "our DFT code", "known_error": "In our tests on six semiconductors with 4f electrons in the core, HSE06's gap was narrower than the measured one, mostly an edge of absorption, by 0.35 eV on average and by up to 0.6."}, "notes": ["HSE06's band edges were sought on its k-mesh, at points where the ground state's bands lie at or near their edges, and where its own levels pointed to a narrower gap. So a place that symmetry doesn't fix is usually taken from those bands, and is only rough.", "Real 4f levels can lie within the gap, and absorb light below it.", "Coordinates of k are in the reciprocal axes of the conventional cell.", "The remaining notes are on the crystal's structure and ground state.", "Tm is calculated as trivalent, with its 4f electrons held in the core, so their moment and levels are left out. Its PAW file is pslibrary's, regenerated with an added f projector that was set by agreement with VASP.", "Tm's empty 4f level may really lie below the conduction band, and narrow the gap.", "The ground state's values with spin–orbit coupling are our DFT code's without it, plus the changes that VASP finds in r²SCAN, since our DFT code can't add it with our PAW files that hold 4f electrons in the core."], "caution": "The crystal's structure or ground state is in some doubt; see the notes after the results.", "structure": {"cell": {"a": 7.684, "b": 13.307, "c": 8.476, "beta": 107.59}, "sites": [["K", "2a", 0, 0, 0], ["K", "4g", 0, 0.3348, 0], ["Tm", "4h", 0, 0.1668, 0.5], ["Sb", "2d", 0, 0.5, 0.5], ["Te", "4i", 0.2337, 0, 0.7075], ["Te", "8j", 0.2371, 0.3324, 0.708]], "relaxed_in": "r²SCAN+rVV10", "starting_structure": "a calculated one from the Alexandria database"}, "values": {"band_gap_eV": 2.52, "gap_type": "indirect", "valence_top_at": "near k = (0.21, 0.08, 0)", "conduction_bottom_at": "zone-boundary point k = (0, 1, 0)", "least_direct_gap_eV": 2.62, "least_direct_gap_at": "near k = (0.04, 0.42, 0)", "band_gap_with_spin_orbit_eV": 2.34, "least_direct_gap_with_spin_orbit_eV": 2.39}, "ground_state": {"method": "r²SCAN+rVV10", "program": "our DFT code", "energy_above_hull_meV_per_atom": 1, "band_gap_eV": 2.19, "band_gap_with_spin_orbit_eV": 2.01, "magnetic_order_without_4f_moments": "none"}, "notes_on_the_results": {"notes": ["The gap with spin–orbit coupling is HSE06's, less the 0.18 eV that the coupling takes from the gap in VASP's r²SCAN on this structure. That is only an estimate, and may be too wide, since VASP's band edges weren't searched for. The least direct gap with it is estimated in the same way. The coupling can't be added in our DFT code, since our PAW files with 4f electrons in the core are only scalar-relativistic.", "The remaining notes are on the crystal's structure and ground state.", "The ground state's band edges weren't searched for again with spin–orbit coupling, so its gap with that may be too wide."]}, "run_times": {"this_property": ["Our DFT code, HSE06 single point with band energies (12 atoms, 3×3×3 k-mesh, bands at 9 k-points): 4.6 min on 16 vCPUs (Intel Xeon)."]}}